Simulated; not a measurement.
{"formula": "Sc2Si2O7", "space_group": "C2/m", "property": "point defect", "of": {"defect": "Si on Sc's site"}, "method": {"name": "HSE06 supercell at one k-point, with the atoms held where r²SCAN left them after a search in PBEsol, and corrected for its size", "program": "VASP 6.6.1, with our DFT code for the band gap and the permittivities, and pydefect 0.10.1 for the correction", "known_error": "This sort of defect wasn't checked systematically, but donors' levels deeper than 0.1 eV were 0.3 eV from measured ones on average, and anion vacancies' 0.5 eV."}, "notes": ["Charges from +1 to −1 were calculated, in a supercell of 88 atoms whose images lie 10.2 Å apart. There, at one mean-value k-point, away from Γ, VASP relaxed nine defect structures with PBEsol, and then, with r²SCAN, the best at each charge that the defect held. A relaxation stops, often at its first step in the second functional, once it is predicted to gain under 4 meV more in the first or 8 meV in the second, and that gain is counted. One that runs out of steps may have up to 50 meV left. The size correction (after Kumagai and Oba) uses a static permittivity of 8.6 to 11.3 by axis.", "Only the nearest neighbours are listed, so longer bonds may be left out.", "The remaining notes are on the crystal's structure and ground state.", "The gap in r²SCAN is typically 20 to 30% too narrow, by our tests."], "caution": "Some of these results are doubtful; see the notes after them.", "structure": {"cell": {"a": 6.514, "b": 8.5, "c": 4.688, "beta": 102.81}, "sites": [["Sc", "4g", 0, 0.3097, 0], ["Si", "4i", 0.2239, 0, 0.408], ["O", "2c", 0, 0, 0.5], ["O", "4i", 0.3939, 0, 0.7204], ["O", "8j", 0.2359, 0.1575, 0.2131]], "relaxed_in": "r²SCAN", "starting_structure": "a measured one from the Crystallography Open Database"}, "values": {"host_band_gap_eV": 6.39, "stable_charges": null, "transition_levels": [{"charges": "+1/-1", "above_valence_band_eV": null, "below_conduction_band_eV": null}]}, "ground_state": {"method": "r²SCAN", "program": "our DFT code", "energy_above_hull_meV_per_atom": 0, "magnetic_order": "none"}, "notes_on_the_results": {"notes": ["VASP then ran HSE06 on three of the defect's structures and on the perfect cell, with the atoms held. Those are the states that were stable in r²SCAN or might become so, and the hybrid hasn't tested any other charge. The valence-band top is the perfect cell's highest level, moved by r²SCAN's step from its k-point to the true top, and the gap of 6.4 eV is HSE06's by our DFT code.", "The study in r²SCAN has these doubts. At a charge of −1, but for the move of the conduction-band bottom to HSE06's, electrons are bound hardly more deeply than in the perfect crystal, if at all, and may lie on the host. So that charge isn't counted. Whether a charge more negative than +1 is stable isn't known, since that turns on an energy that this method can't give. The hybrid ran only on its structures, so a level beside a charge of −1 isn't settled here either.", "As the Fermi level rises through the gap, the defect's charge seems to go from +1 to −1. (+1/−1) isn't settled, and came out 5.14 eV above the valence-band top and 1.25 eV below the conduction-band bottom. It takes more than one electron at once (negative U), and there the charge 0 lies 0.36 eV higher.", "Counting from the valence-band top, the study from r²SCAN's energies, in the same gap, has (+1/−1) at 5.16 eV. Not all of that study's levels are settled.", "At a charge of +1, it has 6 O at 1.80 to 1.90 Å, where Sc had 6 O at 2.09 to 2.19 Å. At a charge of −1, it has 3 O at 1.86 to 1.92 Å, where Sc had 6 O at 2.09 to 2.19 Å (of which 3 O are now 2.35 to 3.11 Å away), and lies 0.4 Å off the site.", "HSE06 often makes so wide a gap too narrow, by a few tenths of an eV or, in the widest, by over 2 eV, so levels may lie further from one edge or both than is given, and one just inside the true gap may be missed."]}, "run_times": {"this_property": ["Our DFT code, r²SCAN single point (11 atoms, 80 k-points): 6 s on 4 vCPUs (AMD EPYC).", "Our DFT code, HSE06 single point with band energies (11 atoms, 48 k-points, bands at 2 k-points): 16 s on 16 vCPUs (AMD EPYC).", "Our DFT code, r²SCAN single point with band energies (11 atoms, 144 k-points, bands at 4 k-points): 8 s on 4 vCPUs (AMD EPYC).", "Our DFT code, r²SCAN DFPT Γ-point phonons, permittivity and Born charges with their ground state (11 atoms, 80 k-points, further k-points of its own for the field's response): 67 s on 16 vCPUs (Intel Xeon).", "pydefect, finite-size charge corrections, 10 runs: 2 to 4 s each on 4 vCPUs (AMD EPYC), summing to 26 s.", "Its runs, timed or not, include those on the perfect crystal, and the semilocal search for the defect's structures."]}}